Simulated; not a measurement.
{"formula": "Hf4NbAl3", "space_group": "P4/mmm", "property": "orbital make-up of the electronic states", "method": {"name": "r²SCAN, with Löwdin's projections of the states", "program": "our DFT code", "known_error": "In our tests on 61 crystals, our DFT code and VASP agreed within 0.05 eV on a centre and 1 point on a share nine times in ten, but another choice of orbitals often changes a share by 10 to 60% of itself, and typically moves a centre by 0.1 eV, or by 0.3 for an early metal's d and 0.7 for a metal's p."}, "notes": ["Our DFT code projects the states on free atoms' orbitals, made orthogonal by Löwdin's method, and our own script averages over energy, so counts and shares are approximate.", "A shell's centre is the mean energy of the middle 80% of its filled states, over all its element's atoms, and its marks are the means around their 10% and 90% points. Its count includes its share of the bonds, so a formally empty shell has one too.", "Energies are from the Fermi level, and states are counted down to −17 eV. A shell may have gaps between its marks, so its centre is a mean and needn't be a level. Weight in a distant band can pull a mark far out, and the centre too.", "Densities of states are of both spins, and are converged to about 5%, except beside narrow peaks and in dips. Those at the Fermi level are averaged over about 0.1 eV, so beside a steep edge they take in its tail.", "The rest of the states lies in shells that aren't named, such as most elements' outer s, or in no orbital, as between the atoms. Most metals' empty p shells aren't projected on, so their neighbours' counts and shares take in part of that weight.", "These states are calculated without spin–orbit coupling, which would split Hf 5d."], "caution": "The crystal's structure or ground state is in some doubt; see the notes after the results.", "values": {"filled_shells": {"Hf 5d": {"electrons_per_atom": 3.1, "centre_eV": -2.16, "lower_mark_eV": -5.1, "upper_mark_eV": -0.5}, "Nb 4d": {"electrons_per_atom": 4.5, "centre_eV": -1.55, "lower_mark_eV": -3.7, "upper_mark_eV": -0.6}, "Al 3p": {"electrons_per_atom": 2.3, "centre_eV": -2.99, "lower_mark_eV": -6.1, "upper_mark_eV": -1.0}}, "states_at_the_fermi_level_per_eV_per_atom": 0.27, "mean_states_per_eV_per_atom_in_ranges_from_the_fermi_level": {"−1.5 to 0 eV": 0.77, "−0.3 to 0 eV": 0.45, "0 to 0.3 eV": 0.32, "0 to 1.5 eV": 0.79}, "shares_at_the_fermi_level_percent": {"Hf 5d": 69, "Al 3p": 13, "Nb 4d": 9, "the rest": 9}, "states_at_the_fermi_level_per_eV_per_atom_of_its_element": {"Hf 5d": 0.38, "Nb 4d": 0.19, "Al 3p": 0.098}}, "structure": {"cell": {"a": 4.758, "c": 6.7}, "sites": [["Hf", "4i", 0, 0.5, 0.2485], ["Nb", "1a", 0, 0, 0], ["Al", "1b", 0, 0, 0.5], ["Al", "1c", 0.5, 0.5, 0], ["Al", "1d", 0.5, 0.5, 0.5]], "relaxed_in": "r²SCAN", "starting_structure": "a calculated one from the Alexandria database"}, "ground_state": {"method": "r²SCAN", "program": "our DFT code", "energy_above_hull_meV_per_atom": 88, "magnetic_order": "none"}, "notes_on_the_results": {"notes": ["Within 1.5 eV of the Fermi level the density of states, per eV and atom and averaged over about 0.1 eV, is highest (1.36) at +0.50 eV. It stays above half of that from +0.28 to +0.78 eV. Within 1.5 eV of the Fermi level it is lowest (0.24) at +0.05 eV.", "The remaining notes are on the crystal's structure and ground state.", "The crystal's relaxation moved far from the starting structure.", "The crystal's relaxation began in space group Pmma with 16 atoms in the primitive cell, and ended within 0.03 Å of the higher symmetry of space group P4/mmm."]}, "run_times": {"this_property": ["Our DFT code, r²SCAN single point with density of states (8 atoms, 384 k-points, 1,960-point k-mesh for the density of states): 20 s on 16 vCPUs (Intel Xeon)."]}}